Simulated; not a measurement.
{"formula": "Au3Bi5Sb", "space_group": "P31m", "property": "Bader charges", "method": {"name": "r²SCAN+rVV10, with Bader's analysis of the density", "program": "our DFT code", "known_error": "In our tests on over 100 crystals, our DFT code's and VASP's mean charges of an element differed by 0.01 e in the median, and by about 0.3 e at most, in perchlorates, where our DFT code's match a calculation with all the electrons."}, "notes": ["A Bader charge is not an oxidation state: in a salt it's usually smaller, and in an alloy it also counts how the atoms share the space.", "Our own script averages the atoms' charges, and gives any maximum of the density on a bond between two like atoms of a non-metal or metalloid to those atoms.", "Electrons between the atoms, as in an electride, count as an atom's unless the density has a maximum there.", "The values leave out spin–orbit coupling."], "caution": "The crystal's structure or ground state is in some doubt; see the notes after the results.", "structure": {"cell": {"a": 7.365, "c": 5.249}, "sites": [["Au", "3c", 0.3264, 0, 0], ["Bi", "2b", "1/3", "2/3", 0.2683], ["Bi", "3c", 0.6614, 0, 0.7205], ["Sb", "1a", 0, 0, 0.2588]], "relaxed_in": "r²SCAN+rVV10", "starting_structure": "a calculated one, made by putting other elements into a structure from the Materials Project or the Crystallography Open Database and relaxing it with the learned potential PET-OMat"}, "values": {"mean_charges_e": {"Au": -0.71, "Bi": 0.38, "Sb": 0.25}, "mean_basin_volumes_Å3": {"Au": 25.1, "Bi": 28.7, "Sb": 28.2}}, "ground_state": {"method": "r²SCAN+rVV10", "program": "our DFT code", "energy_above_hull_meV_per_atom": 19, "magnetic_order": "none"}, "notes_on_the_results": {"notes": ["The remaining notes are on the crystal's structure and ground state.", "The crystal's relaxation moved far from the starting structure."]}, "run_times": {"this_property": ["Our DFT code, r²SCAN+rVV10 single point with Bader charges (9 atoms, 490 k-points): 16 s on 16 vCPUs (AMD EPYC)."]}}